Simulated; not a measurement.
{"formula": "C12H10CdN2O8", "space_group": "P2/c", "property": "point defect", "of": {"defect": "O vacancy", "site": ["O", "4g", 0.253, 0.0512, 0.2042]}, "method": {"name": "DD-RSH-CAM supercell at one k-point, with the atoms held where r²SCAN+rVV10 left them after a search in PBEsol, and corrected for its size", "program": "VASP 6.6.1, with our DFT code for the band gap and the permittivities, and pydefect 0.10.1 for the correction", "known_error": "Seven anion vacancies' levels were 0.2 eV from measured ones on average."}, "notes": ["In our tests on nine oxides of Zn, Cd or main-group metals, DD-RSH-CAM's gap was always wider than the measured one, by 0.7 eV on average. So this gap may be too wide, and levels may lie nearer one edge or both than is given.", "The remaining notes are on the crystal's structure and ground state.", "The gap in r²SCAN+rVV10 is typically 20 to 30% too narrow, by our tests."], "caution": "Some of these results are doubtful; see the notes after them.", "values": {"host_band_gap_eV": 5.25, "stable_charges": [0], "transition_levels": []}, "structure": {"cell": {"a": 8.299, "b": 7.274, "c": 10.585, "beta": 93.49}, "sites": [["N", "4g", 0.3508, 0.131, 0.1302], ["H", "4g", 0.0816, 0.2535, 0.5337], ["H", "4g", 0.1197, 0.1005, 0.6403], ["H", "4g", 0.2014, 0.071, 0.9725], ["H", "4g", 0.3559, 0.3565, 0.5916], ["H", "4g", 0.3853, 0.2082, 0.8222], ["Cd", "2e", 0, 0.5786, 0.25], ["C", "4g", 0.2555, 0.3874, 0.3465], ["C", "4g", 0.3155, 0.1327, 0.0033], ["C", "4g", 0.4042, 0.2921, 0.3996], ["C", "4g", 0.4191, 0.2116, 0.9226], ["C", "4g", 0.4377, 0.2908, 0.5297], ["C", "4g", 0.488, 0.2137, 0.1806], ["O", "4g", 0.0405, 0.1951, 0.6095], ["O", "4g", 0.1315, 0.388, 0.41], ["O", "4g", 0.253, 0.0512, 0.2042], ["O", "4g", 0.2604, 0.4717, 0.2428]], "relaxed_in": "r²SCAN+rVV10", "starting_structure": "a measured one from the Crystallography Open Database"}, "ground_state": {"method": "r²SCAN+rVV10", "program": "our DFT code", "energy_above_hull_meV_per_atom": 294, "magnetic_order": "none"}, "notes_on_the_results": {"notes": ["Charges from +2 to −2 were calculated, in a supercell of 132 atoms whose images lie 11.0 Å apart. There, at one mean-value k-point, away from Γ, VASP relaxed nine defect structures with PBEsol, and then, with r²SCAN+rVV10, the best at each charge that the defect held. A relaxation stops, often at its first step in the second functional, once it is predicted to gain under 4 meV more in the first or 8 meV in the second, and that gain is counted. One that runs out of steps may have up to 50 meV left. The size correction (after Kumagai and Oba) uses a static permittivity of 4.0 to 4.6 by axis. Of three sites it is on the one that is lowest at a charge of 0, by 3.05 and 3.69 eV in PBEsol. Its other charges were started only there, and on another site its levels may differ. Of the four sites that O has, only three were calculated.", "VASP then ran DD-RSH-CAM on one of the defect's structures and on the perfect cell, with the atoms held. Those are the states that were stable in r²SCAN or might become so, and the hybrid hasn't tested any other charge. The valence-band top is the perfect cell's highest level, moved by r²SCAN's step from its k-point to the true top, and the gap of 5.3 eV is DD-RSH-CAM's by our DFT code. DD-RSH-CAM's share of exact exchange falls from 100% at short range to 33% at long range, which is the inverse of the crystal's electronic permittivity, and is half way between at 0.4 Å.", "The defect is neutral at every Fermi level, with no level found in the gap. No positive state was found to be stable in the gap. No negative state was found to be stable in the gap.", "Counting from the valence-band top, the study from r²SCAN+rVV10's energies, in HSE06's gap of 3.5 eV, has no level in the gap.", "At a charge of 0, its nearest N (at first 1.30 Å away) moves about 0.05 Å inwards.", "The remaining notes are on the crystal's structure and ground state.", "Its volume ends 6% smaller than in the measured structure from which it began. The calculation leaves out thermal and zero-point expansion."]}, "run_times": {"this_property": ["Our DFT code, r²SCAN DFPT permittivity and Born charges with their ground state (66 atoms, 24 k-points, further k-points of its own for the field's response): 84 s on 16 vCPUs (Intel Xeon).", "Our DFT code, RPA@r²SCAN dielectric matrix at one q-point with its ground state (66 atoms, 2 k-points, 2,661 empty bands, 100 eV screening cutoff): 5.8 min on 16 vCPUs (Intel Xeon).", "Our DFT code, DD-RSH-CAM single point (66 atoms, 18 k-points): 3.5 min on 32 vCPUs (Intel Xeon).", "Our DFT code, DD-RSH-CAM's screened stand-in single point with band energies (66 atoms, 18 k-points, bands at 3 k-points): 5.8 min on 32 vCPUs (Intel Xeon).", "Our DFT code, r²SCAN single point, 2 runs (66 atoms): 14 s (18 k-points) and 15 s (75 k-points) on 16 vCPUs (AMD EPYC).", "Our DFT code, r²SCAN single point with band energies, 4 runs (66 atoms): from 11 s (18 k-points, bands at 10 k-points) to 20 s (18 k-points, bands at 46 k-points) on 16 vCPUs, summing to 62 s.", "Our DFT code, HSE06 single point with band energies (66 atoms, 18 k-points, bands at 3 k-points): 5.5 min on 32 vCPUs (Intel Xeon).", "Our DFT code, r²SCAN DFPT Γ-point phonons, permittivity and Born charges with their ground state (66 atoms, 24 k-points, further k-points of its own for the field's response): 4.6 min on 16 vCPUs (Intel Xeon).", "pydefect, finite-size charge corrections, 6 runs: 2 to 3 s each on 4 vCPUs (AMD EPYC), summing to 16 s.", "Its runs, timed or not, include those on the perfect crystal, and the semilocal search for the defect's structures."]}}